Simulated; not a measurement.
{"material": "amorphous Zr₅₈La₄₂ oxide", "nominal_atomic_percent": {"La": 15.05, "O": 64.16, "Zr": 20.79}, "how_its_cells_were_made": "The learned potential PET-MAD-S 1.6 cooled 6 melts of about 101 atoms (starting temperature 3800 to 4400 K) at 85 to 750 K/ps, with its pressure corrected to DFT's, to 45% of their starting temperature, and then to 300 K in a few ps. VASP, in r²SCAN+rVV10 without spin, then relaxed each glass's atoms and volume at 0 K. Springs kept the hot anions from pairing. So fast a quench leaves more disorder than a real glass has, and the composition may really crystallise or unmix.", "cells": 6, "density": {"method": "The volume that VASP's r²SCAN+rVV10 gave after the learned potential's quench.", "known_error": "It was 4% from the measured density (root mean square) in 45 oxide glasses and dense films.", "g_per_cm3": 5.79}, "thermal_conductivity": {"method": "Calculated by the harmonic theory of Allen and Feldman, in r²SCAN+rVV10 without spin, by our plane-wave PAW DFT code. That relaxed each cell's atoms again at its volume, to 0.003 eV/Å, and found its force constants by perturbation theory, at 500 eV and Γ. They were interpolated to 4×4×4 wavevectors, with the long-ranged forces of the Born charges. A mode's diffusivity sums its couplings to the others by the heat flux, and we gave that sum's delta function a Gaussian's standard deviation of 0.94 to 1 meV, which is four spacings of the lower half of the modes. The modes have Bose–Einstein statistics, and the structure is frozen at every temperature. Anharmonicity, the long free paths of sound waves, any electrons' heat and a film's interfaces are left out.", "known_error": "It usually reads low, and it failed its check on films. For about 55 bulk oxide glasses at room temperature, it gave a median 0.8 of the measured value, and 0.65 to 1.1 for eight in ten. About a quarter of those were measured as diffusivities, which we multiplied by our own heat capacities. For 19 oxide and nitride films the median was 0.8 too, but that range was 0.5 to 1.6, and it predicted the changes between one laboratory's films no better than assuming none. In–Zn and In–Ga–Zn oxides read 0.45 to 0.75, and no oxide of Hf or Zr could be checked. Other temperatures are nearly unchecked, and the cold values can be much lower still, as Si₃N₄'s was at 100 K.", "numerical_tests": "In tests on three to fourteen oxide cells each, other k-points, a higher cutoff or HSE06 moved the value at 300 K by under 2%. Twice the atoms moved Al₂O₃'s by 2%, and SiO₂'s by −1 ± 8%. VASP's force constants, with our own sum, agreed within 3% in two cells.", "cautions": ["Some of these results are doubtful; see the notes after them."], "at_300_k_w_per_m_k": 0.828, "its_standard_error_over_the_cells": 0.01, "by_cell_at_300_k_w_per_m_k": {"1": 0.85, "2": 0.827, "3": 0.848, "4": 0.819, "5": 0.78, "6": 0.843}, "thermal_diffusivity_at_300_k_mm2_per_s": 0.36, "by_temperature_w_per_m_k": {"100 K": 0.432, "150 K": 0.592, "200 K": 0.703, "250 K": 0.777, "300 K": 0.828, "400 K": 0.888, "500 K": 0.921, "600 K": 0.94}, "notes_on_the_results": {"cautions": ["In cells 1 and 3, some interpolated modes away from Γ are imaginary, and are left out."]}}, "minimum_thermal_conductivity": {"method": "Cahill and Pohl's formula, for comparison, with the speeds of sound from Voigt's averages of VASP's r²SCAN+rVV10 elastic constants. For those a learned potential proposed how the ions follow a strain.", "known_error": "For about 75 oxides and nitrides, the value at 300 K was a median 1.0 times the measured one, and 0.7 to 1.6 for eight in ten. Such cells' Young's moduli average about a fifth under the measured ones, so the speeds are probably a tenth low.", "longitudinal_and_transverse_speeds_km_per_s": [5.12, 2.62], "at_300_k_w_per_m_k": 0.87, "at_high_temperature_w_per_m_k": 0.97}, "thermodynamics": {"method": "Our harmonic sums over the same r²SCAN+rVV10 modes of our DFT code, at constant volume.", "known_error": "They weren't checked against measurements. They leave out anharmonicity, expansion, the glass transition and the configurational entropy.", "heat_capacity_j_per_g_k": {"100 K": 0.175, "150 K": 0.261, "200 K": 0.323, "250 K": 0.367, "300 K": 0.397, "400 K": 0.434, "500 K": 0.455, "600 K": 0.467}, "vibrational_entropy_at_300_k_j_per_k_and_mole_of_atoms": 22.0, "zero_point_energy_mev_per_atom": 60.0}, "vibrations": {"method": "Our sums over the same harmonic r²SCAN+rVV10 modes and Allen–Feldman diffusivities of our DFT code, with the cells pooled. A participation ratio is 1 where all atoms share a mode's energy equally.", "known_error": "They weren't checked against measurements. In four cells of various glasses, VASP's wavenumbers agreed within about 5 cm⁻¹ (root mean square). So small a cell describes the lowest band poorly, and overstates a localised mode's participation ratio.", "columns": ["per cent of the modes", "their mean diffusivity in mm²/s", "per cent of the conductivity at 300 K", "their mean participation ratio at Γ", "per cent of the infrared intensity at Γ, by the Born charges of every cell"], "by_wavenumber_per_cm": {"0 to 50": [2.0, 0.878, 6.2, 0.18, 0.2], "50 to 100": [8.3, 0.515, 14.6, 0.23, 1.4], "100 to 150": [11.0, 0.431, 16.0, 0.31, 2.9], "150 to 200": [9.8, 0.38, 12.2, 0.39, 6.1], "200 to 250": [9.7, 0.315, 9.6, 0.41, 9.4], "250 to 300": [9.4, 0.294, 8.3, 0.41, 13.2], "300 to 350": [9.0, 0.313, 8.0, 0.4, 18.4], "350 to 400": [7.8, 0.317, 6.6, 0.37, 14.4], "400 to 450": [7.5, 0.296, 5.5, 0.34, 11.0], "450 to 500": [6.8, 0.286, 4.5, 0.31, 8.5], "500 to 550": [5.9, 0.287, 3.6, 0.3, 6.0], "550 to 600": [3.9, 0.287, 2.2, 0.28, 4.1], "600 to 650": [2.4, 0.268, 1.1, 0.26, 1.5], "650 to 700": [3.1, 0.224, 1.1, 0.22, 1.0], "700 to 750": [2.5, 0.145, 0.5, 0.15, 1.3], "750 to 800": [1.0, 0.081, 0.1, 0.05, 0.6], "800 to 850": [0.1, 0.005, 0.0, 0.03, 0.0]}}, "dielectric_response": {"method": "Perturbation theory in r²SCAN+rVV10 by our DFT code, on a shifted 2×2×2 mesh, with the ions' part from the harmonic modes at Γ. One soft mode can dominate that part in a cell, so these are medians over every cell.", "known_error": "These weren't themselves checked against measurements. In 356 oxide cells both constants were a median 2% above those of a method in VASP, whose static constant erred by about 25% against measured oxides. That one was 1.6 to 1.8 times too high for five of nine films with much La or Zr, and only 0.4 to 0.6 of the four highest measured constants, those of Nb₂O₅, SrTa₂O₆, LaLuO₃ and a bismuth borate.", "electronic_dielectric_constant": 4.46, "static_dielectric_constant": 25.0, "mean_born_charges_e": {"La": 4.22, "O": -2.62, "Zr": 5.02}}, "notes_on_the_results": {"remarks": ["2 of the 6 melts showed Bragg peaks at first, and ended amorphous only when cooled again, faster."]}, "run_times": ["r²SCAN+rVV10 relaxation, perturbation theory with a field and Allen–Feldman sums in our DFT code, 6 runs (98 to 103 atoms): 634 to 755 s each on 16 vCPUs (AMD EPYC)."]}